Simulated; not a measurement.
{"material": "amorphous Mg₀.₆Y₀.₄O₁.₀₃N₀.₁₁ on GaN", "family": "amorphous insulators on GaN and silicon carbide", "design": {"channel": "GaN", "host": "Mg", "guest": "Y", "share": 0.4, "nitrogen": 0.1}, "what": "one periodic stack of amorphous Mg₀.₆Y₀.₄O₁.₀₃N₀.₁₁ and GaN(0001), with two interfaces", "formula": "Ga120Mg34Y23H18N127O67", "method": "Quenched from the melt with the learned potential PET-MAD, and partly relaxed in r²SCAN with the channel's inner planes held. The barriers use this stack's line-up, HSE06 edges for the channel, and dielectric-dependent PBE0 edges for the vibrating glass. The channel is two mirrored halves, whose backs are capped with hydrogen and face each other across a gap.", "check_against_measurements": {"summary": "Barriers for holes were compared with 18 photoemission values from three groups, mostly of simple oxides on GaN. A change of insulator within one group's values was 0.63 eV off, against 1.03 eV for predicting no change, but among the metal oxides alone it was hardly better than predicting no change. Barriers for electrons failed the same check (1.6 eV off, no better than no change), and oxynitrides, the interface's own dipole and the other properties are unchecked.", "properties": {"barrier for holes": {"bar": "missed, with an error in a change of 0.63 eV, where 0.5 was allowed and predicting no change gives 1.03", "least_change_taken_as_resolved": "0.65 eV"}}, "failed": {"barrier for electrons": "an error in a change of 1.63 eV, against a bar of 0.50 and 1.60 for predicting no change"}}, "known_limit": "Against 12 measured cases on GaN and SiC, ten of this method's conduction edges were within about 0.8 eV, as often high as low. MgO's was about 3 eV too low, and that of an oxide of Al and Ti 1.5 eV too high. So a change in the barrier for electrons between insulators was no better than predicting none.", "caveats": ["By our own rule, a cell is partly crystallised if its cations' strongest Bragg peak is over half a perfect crystal's. Glassy ones have 0.15 to 0.4 of it, and some lie between.", "The hybrid's gaps of these glasses can miss those of real films by about 2 eV either way. Silica's is 9.9 eV against a measured 8.9 (Afanas'ev and Stesmans, 2000), and MgO's barriers on GaN are 2.3 eV for holes and 0.1 for electrons, against a measured 1.2 and 2.8 (Supardan and colleagues, 2019)."], "why_null": "On GaN, this method put the conduction edge about 3 eV too low for MgO, and 1.5 eV too high for an oxide of Al and Ti, so it gives no barrier for electrons for insulators like those.", "against_photoemission": "This very pair wasn't compared. In the check's MgO on GaN, the insulator's conduction edge over the channel's valence edge is 2.91 eV below one group's measured value, and the barrier for holes is 1.12 eV above one group's measured value. Nitrogen moves the valence edge, and this design may miss by another amount.", "quench_ps": 13.8, "partly_crystallised": false, "strongest_bragg_peak_of_the_cations": 0.31, "barriers_ev": {"electrons": null, "holes": 0.366}, "r2scan_gap_at_one_k_point_ev": 1.743, "largest_force_left_ev_angstrom": 0.069, "structure_from_learned_potential": {"lattice_angstrom": [[9.567, 5.524, 0.0], [-9.567, 5.524, 0.0], [0.0, 0.0, 46.832]], "sites_fractional": [["Ga", 0.9995, 0.503, 0.5987], ["Ga", 0.1724, 0.8411, 0.6031], ["Ga", 0.9962, 0.9921, 0.5961], ["Ga", 0.1661, 0.3403, 0.5968], ["Ga", 0.3358, 0.6667, 0.5988], ["Ga", 0.3453, 0.1668, 0.5979], ["Ga", 0.5014, 0.4997, 0.5983], ["Ga", 0.6688, 0.8332, 0.5988], ["Ga", 0.5052, 0.9982, 0.5999], ["Ga", 0.6711, 0.335, 0.6016], ["Ga", 0.8352, 0.6656, 0.5997], ["Ga", 0.8311, 0.1634, 0.5979], ["N", 0.169, 0.6705, 0.5868], ["N", 0.3381, 0.9986, 0.5855], ["N", 0.1704, 0.1675, 0.5876], ["N", 0.3358, 0.5011, 0.5845], ["N", 0.5024, 0.8318, 0.5852], ["N", 0.5057, 0.3354, 0.5853], ["N", 0.6692, 0.6667, 0.5856], ["N", 0.8332, 0.9983, 0.5841], ["N", 0.6664, 0.1678, 0.5858], ["N", 0.8332, 0.4999, 0.5854], ["N", 0.0033, 0.8294, 0.5852], ["N", 0.9974, 0.3346, 0.5848], ["Ga", 0.167, 0.6678, 0.5445], ["Ga", 0.3335, 0.9986, 0.544], ["Ga", 0.1678, 0.167, 0.5439], ["Ga", 0.3344, 0.501, 0.5431], ["Ga", 0.5002, 0.8333, 0.5437], ["Ga", 0.5015, 0.3338, 0.5437], ["Ga", 0.6676, 0.6669, 0.5438], ["Ga", 0.8327, 0.9997, 0.5429], ["Ga", 0.6659, 0.1671, 0.5441], ["Ga", 0.8328, 0.4996, 0.5439], ["Ga", 0.0008, 0.8316, 0.5437], ["Ga", 0.9991, 0.3338, 0.5432], ["N", 0.0, 0.5, 0.53], ["N", 0.1667, 0.8333, 0.53], ["N", 0.0, 0.0, 0.53], ["N", 0.1667, 0.3333, 0.53], ["N", 0.3333, 0.6667, 0.53], ["N", 0.3333, 0.1667, 0.53], ["N", 0.5, 0.5, 0.53], ["N", 0.6667, 0.8333, 0.53], ["N", 0.5, 0.0, 0.53], ["N", 0.6667, 0.3333, 0.53], ["N", 0.8333, 0.6667, 0.53], ["N", 0.8333, 0.1667, 0.53], ["Ga", 0.0, 0.5, 0.4882], ["Ga", 0.1667, 0.8333, 0.4882], ["Ga", 0.0, 0.0, 0.4882], ["Ga", 0.1667, 0.3333, 0.4882], ["Ga", 0.3333, 0.6667, 0.4882], ["Ga", 0.3333, 0.1667, 0.4882], ["Ga", 0.5, 0.5, 0.4882], ["Ga", 0.6667, 0.8333, 0.4882], ["Ga", 0.5, 0.0, 0.4882], ["Ga", 0.6667, 0.3333, 0.4882], ["Ga", 0.8333, 0.6667, 0.4882], ["Ga", 0.8333, 0.1667, 0.4882], ["N", 0.1667, 0.6667, 0.4745], ["N", 0.3333, 1.0, 0.4745], ["N", 0.1667, 0.1667, 0.4745], ["N", 0.3333, 0.5, 0.4745], ["N", 0.5, 0.8333, 0.4745], ["N", 0.5, 0.3333, 0.4745], ["N", 0.6667, 0.6667, 0.4745], ["N", 0.8333, 1.0, 0.4745], ["N", 0.6667, 0.1667, 0.4745], ["N", 0.8333, 0.5, 0.4745], ["N", 0.0, 0.8333, 0.4745], ["N", 1.0, 0.3333, 0.4745], ["Ga", 0.1667, 0.6667, 0.4327], ["Ga", 0.3333, 1.0, 0.4327], ["Ga", 0.1667, 0.1667, 0.4327], ["Ga", 0.3333, 0.5, 0.4327], ["Ga", 0.5, 0.8333, 0.4327], ["Ga", 0.5, 0.3333, 0.4327], ["Ga", 0.6667, 0.6667, 0.4327], ["Ga", 0.8333, 1.0, 0.4327], ["Ga", 0.6667, 0.1667, 0.4327], ["Ga", 0.8333, 0.5, 0.4327], ["Ga", 0.0, 0.8333, 0.4327], ["Ga", 1.0, 0.3333, 0.4327], ["N", 0.0, 0.5, 0.4191], ["N", 0.1667, 0.8333, 0.4191], ["N", 0.0, 0.0, 0.4191], ["N", 0.1667, 0.3333, 0.4191], ["N", 0.3333, 0.6667, 0.4191], ["N", 0.3333, 0.1667, 0.4191], ["N", 0.5, 0.5, 0.4191], ["N", 0.6667, 0.8333, 0.4191], ["N", 0.5, 0.0, 0.4191], ["N", 0.6667, 0.3333, 0.4191], ["N", 0.8333, 0.6667, 0.4191], ["N", 0.8333, 0.1667, 0.4191], ["Ga", 0.0, 0.5, 0.3773], ["Ga", 0.1667, 0.8333, 0.3773], ["Ga", 0.0, 0.0, 0.3773], ["Ga", 0.1667, 0.3333, 0.3773], ["Ga", 0.3333, 0.6667, 0.3773], ["Ga", 0.3333, 0.1667, 0.3773], ["Ga", 0.5, 0.5, 0.3773], ["Ga", 0.6667, 0.8333, 0.3773], ["Ga", 0.5, 0.0, 0.3773], ["Ga", 0.6667, 0.3333, 0.3773], ["Ga", 0.8333, 0.6667, 0.3773], ["Ga", 0.8333, 0.1667, 0.3773], ["N", 0.1667, 0.6667, 0.3636], ["N", 0.3333, 1.0, 0.3636], ["N", 0.1667, 0.1667, 0.3636], ["N", 0.3333, 0.5, 0.3636], ["N", 0.5, 0.8333, 0.3636], ["N", 0.5, 0.3333, 0.3636], ["N", 0.6667, 0.6667, 0.3636], ["N", 0.8333, 1.0, 0.3636], ["N", 0.6667, 0.1667, 0.3636], ["N", 0.8333, 0.5, 0.3636], ["N", 0.0, 0.8333, 0.3636], ["N", 1.0, 0.3333, 0.3636], ["H", 0.3333, 1.0, 0.3418], ["H", 0.1667, 0.1667, 0.3418], ["H", 0.3333, 0.5, 0.3418], ["H", 0.5, 0.8333, 0.3418], ["H", 0.6667, 0.6667, 0.3418], ["H", 0.6667, 0.1667, 0.3418], ["H", 0.8333, 0.5, 0.3418], ["H", 0.0, 0.8333, 0.3418], ["H", 1.0, 0.3333, 0.3418], ["Ga", 0.0045, 0.5063, 0.999], ["Ga", 0.1687, 0.836, 0.0001], ["Ga", 0.0028, 0.0042, 0.0008], ["Ga", 0.1722, 0.3382, 0.0001], ["Ga", 0.3399, 0.67, 0.0005], ["Ga", 0.3387, 0.1684, 0.9991], ["Ga", 0.5041, 0.5019, 0.9998], ["Ga", 0.6708, 0.8365, 0.0001], ["Ga", 0.5026, 0.0009, 0.9996], ["Ga", 0.6712, 0.3321, 0.0008], ["Ga", 0.8354, 0.669, 0.0033], ["Ga", 0.8332, 0.1639, 0.9997], ["N", 0.1725, 0.6711, 0.0137], ["N", 0.3362, 0.0018, 0.0131], ["N", 0.1725, 0.1709, 0.013], ["N", 0.3377, 0.5024, 0.0136], ["N", 0.5043, 0.8365, 0.0138], ["N", 0.5037, 0.3345, 0.0131], ["N", 0.6669, 0.6685, 0.0144], ["N", 0.8362, 0.0014, 0.0143], ["N", 0.6685, 0.1653, 0.0139], ["N", 0.8357, 0.5003, 0.0145], ["N", 0.0044, 0.8378, 0.0143], ["N", 0.0018, 0.3344, 0.0125], ["Ga", 0.1674, 0.6672, 0.0553], ["Ga", 0.3339, 0.0002, 0.0551], ["Ga", 0.1677, 0.1673, 0.0552], ["Ga", 0.334, 0.5003, 0.0555], ["Ga", 0.5007, 0.834, 0.0554], ["Ga", 0.5002, 0.3334, 0.0552], ["Ga", 0.6661, 0.6672, 0.0558], ["Ga", 0.8335, 0.0002, 0.0557], ["Ga", 0.667, 0.1662, 0.0555], ["Ga", 0.8338, 0.4996, 0.0558], ["Ga", 0.0012, 0.8344, 0.0559], ["Ga", 0.0, 0.3334, 0.0548], ["N", 0.0, 0.5, 0.0691], ["N", 0.1667, 0.8333, 0.0691], ["N", 0.0, 0.0, 0.0691], ["N", 0.1667, 0.3333, 0.0691], ["N", 0.3333, 0.6667, 0.0691], ["N", 0.3333, 0.1667, 0.0691], ["N", 0.5, 0.5, 0.0691], ["N", 0.6667, 0.8333, 0.0691], ["N", 0.5, 0.0, 0.0691], ["N", 0.6667, 0.3333, 0.0691], ["N", 0.8333, 0.6667, 0.0691], ["N", 0.8333, 0.1667, 0.0691], ["Ga", 0.0, 0.5, 0.1109], ["Ga", 0.1667, 0.8333, 0.1109], ["Ga", 0.0, 0.0, 0.1109], ["Ga", 0.1667, 0.3333, 0.1109], ["Ga", 0.3333, 0.6667, 0.1109], ["Ga", 0.3333, 0.1667, 0.1109], ["Ga", 0.5, 0.5, 0.1109], ["Ga", 0.6667, 0.8333, 0.1109], ["Ga", 0.5, 0.0, 0.1109], ["Ga", 0.6667, 0.3333, 0.1109], ["Ga", 0.8333, 0.6667, 0.1109], ["Ga", 0.8333, 0.1667, 0.1109], ["N", 0.1667, 0.6667, 0.1246], ["N", 0.3333, 1.0, 0.1246], ["N", 0.1667, 0.1667, 0.1246], ["N", 0.3333, 0.5, 0.1246], ["N", 0.5, 0.8333, 0.1246], ["N", 0.5, 0.3333, 0.1246], ["N", 0.6667, 0.6667, 0.1246], ["N", 0.8333, 1.0, 0.1246], ["N", 0.6667, 0.1667, 0.1246], ["N", 0.8333, 0.5, 0.1246], ["N", 0.0, 0.8333, 0.1246], ["N", 1.0, 0.3333, 0.1246], ["Ga", 0.1667, 0.6667, 0.1664], ["Ga", 0.3333, 1.0, 0.1664], ["Ga", 0.1667, 0.1667, 0.1664], ["Ga", 0.3333, 0.5, 0.1664], ["Ga", 0.5, 0.8333, 0.1664], ["Ga", 0.5, 0.3333, 0.1664], ["Ga", 0.6667, 0.6667, 0.1664], ["Ga", 0.8333, 1.0, 0.1664], ["Ga", 0.6667, 0.1667, 0.1664], ["Ga", 0.8333, 0.5, 0.1664], ["Ga", 0.0, 0.8333, 0.1664], ["Ga", 1.0, 0.3333, 0.1664], ["N", 0.0, 0.5, 0.18], ["N", 0.1667, 0.8333, 0.18], ["N", 0.0, 0.0, 0.18], ["N", 0.1667, 0.3333, 0.18], ["N", 0.3333, 0.6667, 0.18], ["N", 0.3333, 0.1667, 0.18], ["N", 0.5, 0.5, 0.18], ["N", 0.6667, 0.8333, 0.18], ["N", 0.5, 0.0, 0.18], ["N", 0.6667, 0.3333, 0.18], ["N", 0.8333, 0.6667, 0.18], ["N", 0.8333, 0.1667, 0.18], ["Ga", 0.0, 0.5, 0.2218], ["Ga", 0.1667, 0.8333, 0.2218], ["Ga", 0.0, 0.0, 0.2218], ["Ga", 0.1667, 0.3333, 0.2218], ["Ga", 0.3333, 0.6667, 0.2218], ["Ga", 0.3333, 0.1667, 0.2218], ["Ga", 0.5, 0.5, 0.2218], ["Ga", 0.6667, 0.8333, 0.2218], ["Ga", 0.5, 0.0, 0.2218], ["Ga", 0.6667, 0.3333, 0.2218], ["Ga", 0.8333, 0.6667, 0.2218], ["Ga", 0.8333, 0.1667, 0.2218], ["N", 0.1667, 0.6667, 0.2355], ["N", 0.3333, 1.0, 0.2355], ["N", 0.1667, 0.1667, 0.2355], ["N", 0.3333, 0.5, 0.2355], ["N", 0.5, 0.8333, 0.2355], ["N", 0.5, 0.3333, 0.2355], ["N", 0.6667, 0.6667, 0.2355], ["N", 0.8333, 1.0, 0.2355], ["N", 0.6667, 0.1667, 0.2355], ["N", 0.8333, 0.5, 0.2355], ["N", 0.0, 0.8333, 0.2355], ["N", 1.0, 0.3333, 0.2355], ["H", 0.3333, 1.0, 0.2573], ["H", 0.1667, 0.1667, 0.2573], ["H", 0.3333, 0.5, 0.2573], ["H", 0.5, 0.8333, 0.2573], ["H", 0.6667, 0.6667, 0.2573], ["H", 0.6667, 0.1667, 0.2573], ["H", 0.8333, 0.5, 0.2573], ["H", 0.0, 0.8333, 0.2573], ["H", 1.0, 0.3333, 0.2573], ["O", 0.1917, 0.948, 0.7305], ["O", 0.094, 0.4469, 0.8435], ["Mg", 0.5826, 0.8037, 0.8787], ["Mg", 0.7323, 0.6694, 0.8894], ["N", 0.3303, 0.3168, 0.8437], ["O", 0.9953, 0.1514, 0.6819], ["Mg", 0.9215, 0.0212, 0.7147], ["O", 0.0016, 0.6475, 0.8679], ["N", 0.1545, 0.9731, 0.8432], ["O", 0.5056, 0.0001, 0.9598], ["O", 0.1835, 0.3503, 0.9596], ["O", 0.1248, 0.3115, 0.7928], ["Mg", 0.9769, 0.1415, 0.7705], ["Mg", 0.1856, 0.6813, 0.9447], ["O", 0.2423, 0.6645, 0.7434], ["O", 0.6469, 0.5071, 0.8581], ["O", 0.1614, 0.3514, 0.6366], ["O", 0.3596, 0.3489, 0.9083], ["Y", 0.0271, 0.5099, 0.7268], ["O", 0.8826, 0.8532, 0.6919], ["Mg", 0.5193, 0.8477, 0.9405], ["Y", 0.3859, 0.4463, 0.775], ["O", 0.8747, 0.69, 0.8076], ["O", 0.47, 0.1327, 0.8479], ["Mg", 0.6836, 0.6823, 0.9438], ["O", 0.8353, 0.6742, 0.9642], ["Mg", 0.7035, 0.6634, 0.826], ["O", 0.6873, 0.5232, 0.6908], ["O", 0.4995, 0.5023, 0.6379], ["O", 0.0033, 0.0079, 0.9612], ["Y", 0.3508, 0.9807, 0.8139], ["O", 0.985, 0.506, 0.7765], ["Mg", 0.8421, 0.9938, 0.6545], ["Mg", 0.3643, 0.6405, 0.7142], ["Y", 0.9922, 0.3414, 0.9398], ["Y", 0.1712, 0.6751, 0.6619], ["Y", 0.5296, 0.3444, 0.9326], ["O", 0.9876, 0.9777, 0.6358], ["O", 0.0183, 0.9988, 0.7831], ["Mg", 0.2033, 0.6379, 0.7849], ["O", 0.6785, 0.3508, 0.6407], ["O", 0.5138, 0.5075, 0.96], ["Mg", 0.9886, 0.7947, 0.7203], ["O", 0.9912, 0.1367, 0.9085], ["O", 0.5617, 0.6541, 0.9086], ["O", 0.6754, 0.8337, 0.6388], ["Y", 0.5144, 0.3304, 0.824], ["Mg", 0.0441, 0.7614, 0.8315], ["Y", 0.6268, 0.1077, 0.8732], ["O", 0.8317, 0.1463, 0.6365], ["N", 0.0095, 0.5227, 0.9593], ["O", 0.0863, 0.1687, 0.7365], ["O", 0.3121, 0.7873, 0.9116], ["O", 0.9895, 0.5045, 0.6389], ["O", 0.1476, 0.4688, 0.905], ["O", 0.5102, 0.9782, 0.639], ["O", 0.8194, 0.1208, 0.7927], ["O", 0.3484, 0.5931, 0.7976], ["Mg", 0.6704, 0.1565, 0.9381], ["O", 0.3478, 0.1681, 0.9589], ["O", 0.7654, 0.8098, 0.8591], ["O", 0.8364, 0.6938, 0.7479], ["O", 0.3093, 0.3208, 0.6813], ["Y", 0.3374, 0.985, 0.9299], ["O", 0.8011, 0.2864, 0.8477], ["O", 0.8247, 0.1495, 0.9598], ["O", 0.5214, 0.6771, 0.6846], ["Y", 0.352, 0.5255, 0.9297], ["Mg", 0.3379, 0.4978, 0.6589], ["Mg", 0.8339, 0.5126, 0.9482], ["Y", 0.9901, 0.2806, 0.8749], ["O", 0.3525, 0.6797, 0.9606], ["O", 0.3399, 0.6574, 0.6384], ["Mg", 0.1659, 0.3, 0.7064], ["Y", 0.8157, 0.4607, 0.8757], ["Y", 0.9418, 0.3391, 0.8077], ["O", 0.5906, 0.9345, 0.8454], ["O", 0.1625, 0.8396, 0.9595], ["N", 0.3526, 0.176, 0.7847], ["N", 0.1811, 0.8634, 0.6437], ["O", 0.3676, 0.8239, 0.69], ["O", 0.9607, 0.1071, 0.8471], ["O", 0.5238, 0.1631, 0.9093], ["O", 0.6737, 0.8391, 0.9606], ["O", 0.8312, 0.6652, 0.6396], ["O", 0.6843, 0.3548, 0.7548], ["Mg", 0.7769, 0.9777, 0.8285], ["O", 0.8613, 0.8274, 0.9154], ["Mg", 0.2715, 0.4669, 0.8313], ["Y", 0.1739, 0.1727, 0.9345], ["O", 0.586, 0.5086, 0.7959], ["Mg", 0.8054, 0.5432, 0.7757], ["Mg", 0.6974, 0.3705, 0.7137], ["O", 0.3616, 0.1712, 0.6384], ["Mg", 0.242, 0.812, 0.7215], ["N", 0.0465, 0.6771, 0.6992], ["Mg", 0.4871, 0.7499, 0.8219], ["Mg", 0.8482, 0.8206, 0.7797], ["Mg", 0.1762, 0.0711, 0.7565], ["Mg", 0.9891, 0.8365, 0.9459], ["O", 0.6476, 0.9707, 0.9088], ["Y", 0.9593, 0.3175, 0.6626], ["O", 0.1926, 0.0289, 0.9046], ["O", 0.4568, 0.5588, 0.7371], ["Mg", 0.5031, 0.8117, 0.6582], ["O", 0.6832, 0.327, 0.961], ["Y", 0.4931, 0.1548, 0.7518], ["Y", 0.1676, 0.1691, 0.6499], ["O", 0.857, 0.3744, 0.6956], ["Y", 0.2151, 0.6493, 0.8713], ["Y", 0.512, 0.3487, 0.6673], ["Y", 0.9847, 0.9576, 0.8771], ["Mg", 0.9887, 0.825, 0.6584], ["Mg", 0.8287, 0.9905, 0.9354], ["O", 0.7648, 0.9202, 0.7418], ["Y", 0.1485, 0.1412, 0.8182], ["Mg", 0.6627, 0.9571, 0.7732], ["O", 0.2205, 0.7566, 0.8189], ["N", 0.4044, 0.6326, 0.8589], ["Mg", 0.6629, 0.6646, 0.6561], ["O", 0.8292, 0.2935, 0.9048], ["O", 0.4978, 0.9906, 0.7767], ["O", 0.1741, 0.4783, 0.6947], ["O", 0.7328, 0.5171, 0.914], ["Y", 0.3884, 0.0154, 0.6671], ["Mg", 0.3087, 0.1293, 0.8694], ["Y", 0.67, 0.6903, 0.7209], ["Mg", 0.4489, 0.4785, 0.8727], ["O", 0.6792, 0.8171, 0.8012], ["O", 0.5121, 0.1986, 0.702], ["Mg", 0.8344, 0.5125, 0.6628]]}, "structure_after_r2scan": {"lattice_angstrom": [[9.567, 5.524, 0.0], [-9.567, 5.524, 0.0], [0.0, 0.0, 46.832]], "sites_fractional": [["Ga", 0.996, 0.501, 0.5987], ["Ga", 0.1693, 0.8402, 0.6029], ["Ga", 0.9937, 0.991, 0.5964], ["Ga", 0.1636, 0.3396, 0.5971], ["Ga", 0.3328, 0.6654, 0.5987], ["Ga", 0.341, 0.166, 0.5981], ["Ga", 0.4992, 0.4992, 0.5985], ["Ga", 0.6659, 0.8317, 0.599], ["Ga", 0.5026, 0.9974, 0.6], ["Ga", 0.6685, 0.3343, 0.6018], ["Ga", 0.8322, 0.6642, 0.5997], ["Ga", 0.8287, 0.1616, 0.598], ["N", 0.166, 0.6689, 0.5867], ["N", 0.3362, 0.9988, 0.5856], ["N", 0.1673, 0.1668, 0.5875], ["N", 0.3334, 0.5, 0.5846], ["N", 0.5, 0.8311, 0.5853], ["N", 0.5027, 0.3344, 0.5855], ["N", 0.6667, 0.6658, 0.5855], ["N", 0.8308, 0.9967, 0.5841], ["N", 0.6645, 0.167, 0.586], ["N", 0.8305, 0.4989, 0.5854], ["N", 0.0003, 0.8286, 0.5851], ["N", 0.9949, 0.3332, 0.5849], ["Ga", 0.1665, 0.6677, 0.5446], ["Ga", 0.3335, 0.9987, 0.5441], ["Ga", 0.1673, 0.1669, 0.5441], ["Ga", 0.3341, 0.5008, 0.5433], ["Ga", 0.5002, 0.8334, 0.5438], ["Ga", 0.5014, 0.3338, 0.5439], ["Ga", 0.6673, 0.6669, 0.5439], ["Ga", 0.8323, 0.9994, 0.543], ["Ga", 0.6657, 0.1671, 0.5443], ["Ga", 0.8324, 0.4996, 0.544], ["Ga", 0.0004, 0.8314, 0.5438], ["Ga", 0.9988, 0.3336, 0.5434], ["N", 0.0, 0.5, 0.53], ["N", 0.1667, 0.8333, 0.53], ["N", 0.0, 0.0, 0.53], ["N", 0.1667, 0.3333, 0.53], ["N", 0.3333, 0.6667, 0.53], ["N", 0.3333, 0.1667, 0.53], ["N", 0.5, 0.5, 0.53], ["N", 0.6667, 0.8333, 0.53], ["N", 0.5, 0.0, 0.53], ["N", 0.6667, 0.3333, 0.53], ["N", 0.8333, 0.6667, 0.53], ["N", 0.8333, 0.1667, 0.53], ["Ga", 0.0, 0.5, 0.4882], ["Ga", 0.1667, 0.8333, 0.4882], ["Ga", 0.0, 0.0, 0.4882], ["Ga", 0.1667, 0.3333, 0.4882], ["Ga", 0.3333, 0.6667, 0.4882], ["Ga", 0.3333, 0.1667, 0.4882], ["Ga", 0.5, 0.5, 0.4882], ["Ga", 0.6667, 0.8333, 0.4882], ["Ga", 0.5, 0.0, 0.4882], ["Ga", 0.6667, 0.3333, 0.4882], ["Ga", 0.8333, 0.6667, 0.4882], ["Ga", 0.8333, 0.1667, 0.4882], ["N", 0.1667, 0.6667, 0.4745], ["N", 0.3333, 1.0, 0.4745], ["N", 0.1667, 0.1667, 0.4745], ["N", 0.3333, 0.5, 0.4745], ["N", 0.5, 0.8333, 0.4745], ["N", 0.5, 0.3333, 0.4745], ["N", 0.6667, 0.6667, 0.4745], ["N", 0.8333, 1.0, 0.4745], ["N", 0.6667, 0.1667, 0.4745], ["N", 0.8333, 0.5, 0.4745], ["N", 0.0, 0.8333, 0.4745], ["N", 1.0, 0.3333, 0.4745], ["Ga", 0.1667, 0.6667, 0.4327], ["Ga", 0.3333, 1.0, 0.4327], ["Ga", 0.1667, 0.1667, 0.4327], ["Ga", 0.3333, 0.5, 0.4327], ["Ga", 0.5, 0.8333, 0.4327], ["Ga", 0.5, 0.3333, 0.4327], ["Ga", 0.6667, 0.6667, 0.4327], ["Ga", 0.8333, 1.0, 0.4327], ["Ga", 0.6667, 0.1667, 0.4327], ["Ga", 0.8333, 0.5, 0.4327], ["Ga", 0.0, 0.8333, 0.4327], ["Ga", 1.0, 0.3333, 0.4327], ["N", 0.0, 0.5, 0.4191], ["N", 0.1667, 0.8333, 0.4191], ["N", 0.0, 0.0, 0.4191], ["N", 0.1667, 0.3333, 0.4191], ["N", 0.3333, 0.6667, 0.4191], ["N", 0.3333, 0.1667, 0.4191], ["N", 0.5, 0.5, 0.4191], ["N", 0.6667, 0.8333, 0.4191], ["N", 0.5, 0.0, 0.4191], ["N", 0.6667, 0.3333, 0.4191], ["N", 0.8333, 0.6667, 0.4191], ["N", 0.8333, 0.1667, 0.4191], ["Ga", 0.0, 0.5, 0.3773], ["Ga", 0.1667, 0.8333, 0.3773], ["Ga", 0.0, 0.0, 0.3773], ["Ga", 0.1667, 0.3333, 0.3773], ["Ga", 0.3333, 0.6667, 0.3773], ["Ga", 0.3333, 0.1667, 0.3773], ["Ga", 0.5, 0.5, 0.3773], ["Ga", 0.6667, 0.8333, 0.3773], ["Ga", 0.5, 0.0, 0.3773], ["Ga", 0.6667, 0.3333, 0.3773], ["Ga", 0.8333, 0.6667, 0.3773], ["Ga", 0.8333, 0.1667, 0.3773], ["N", 0.1667, 0.6667, 0.3636], ["N", 0.3333, 1.0, 0.3636], ["N", 0.1667, 0.1667, 0.3636], ["N", 0.3333, 0.5, 0.3636], ["N", 0.5, 0.8333, 0.3636], ["N", 0.5, 0.3333, 0.3636], ["N", 0.6667, 0.6667, 0.3636], ["N", 0.8333, 1.0, 0.3636], ["N", 0.6667, 0.1667, 0.3636], ["N", 0.8333, 0.5, 0.3636], ["N", 0.0, 0.8333, 0.3636], ["N", 1.0, 0.3333, 0.3636], ["H", 0.3333, 1.0, 0.3418], ["H", 0.1667, 0.1667, 0.3418], ["H", 0.3333, 0.5, 0.3418], ["H", 0.5, 0.8333, 0.3418], ["H", 0.6667, 0.6667, 0.3418], ["H", 0.6667, 0.1667, 0.3418], ["H", 0.8333, 0.5, 0.3418], ["H", 0.0, 0.8333, 0.3418], ["H", 1.0, 0.3333, 0.3418], ["Ga", 0.0006, 0.5055, 0.9988], ["Ga", 0.1652, 0.8351, 1.0], ["Ga", 0.9996, 0.0031, 0.0006], ["Ga", 0.1686, 0.3373, 0.9998], ["Ga", 0.3367, 0.6693, 0.0002], ["Ga", 0.3349, 0.167, 0.9989], ["Ga", 0.5005, 0.501, 0.9997], ["Ga", 0.6679, 0.8358, 0.0003], ["Ga", 0.4994, 0.9997, 0.9992], ["Ga", 0.6674, 0.3306, 0.0006], ["Ga", 0.8321, 0.668, 0.0032], ["Ga", 0.8294, 0.1625, 0.9995], ["N", 0.1695, 0.6704, 0.0135], ["N", 0.3333, 0.0008, 0.0131], ["N", 0.1695, 0.1701, 0.0129], ["N", 0.3344, 0.5017, 0.0135], ["N", 0.5014, 0.8356, 0.0138], ["N", 0.5004, 0.3334, 0.0131], ["N", 0.6639, 0.6676, 0.0144], ["N", 0.8337, 0.0009, 0.0143], ["N", 0.6652, 0.1641, 0.0138], ["N", 0.832, 0.4993, 0.0144], ["N", 0.0015, 0.837, 0.0143], ["N", 0.9986, 0.3334, 0.0124], ["Ga", 0.167, 0.6671, 0.0551], ["Ga", 0.3336, 0.0002, 0.055], ["Ga", 0.1675, 0.1674, 0.055], ["Ga", 0.3336, 0.5003, 0.0553], ["Ga", 0.5002, 0.8339, 0.0553], ["Ga", 0.5, 0.3334, 0.055], ["Ga", 0.6657, 0.6668, 0.0557], ["Ga", 0.8333, 0.0002, 0.0556], ["Ga", 0.6665, 0.166, 0.0554], ["Ga", 0.8334, 0.4993, 0.0557], ["Ga", 0.0009, 0.8343, 0.0558], ["Ga", 0.9996, 0.3333, 0.0547], ["N", 0.0, 0.5, 0.0691], ["N", 0.1667, 0.8333, 0.0691], ["N", 0.0, 0.0, 0.0691], ["N", 0.1667, 0.3333, 0.0691], ["N", 0.3333, 0.6667, 0.0691], ["N", 0.3333, 0.1667, 0.0691], ["N", 0.5, 0.5, 0.0691], ["N", 0.6667, 0.8333, 0.0691], ["N", 0.5, 0.0, 0.0691], ["N", 0.6667, 0.3333, 0.0691], ["N", 0.8333, 0.6667, 0.0691], ["N", 0.8333, 0.1667, 0.0691], ["Ga", 0.0, 0.5, 0.1109], ["Ga", 0.1667, 0.8333, 0.1109], ["Ga", 0.0, 0.0, 0.1109], ["Ga", 0.1667, 0.3333, 0.1109], ["Ga", 0.3333, 0.6667, 0.1109], ["Ga", 0.3333, 0.1667, 0.1109], ["Ga", 0.5, 0.5, 0.1109], ["Ga", 0.6667, 0.8333, 0.1109], ["Ga", 0.5, 0.0, 0.1109], ["Ga", 0.6667, 0.3333, 0.1109], ["Ga", 0.8333, 0.6667, 0.1109], ["Ga", 0.8333, 0.1667, 0.1109], ["N", 0.1667, 0.6667, 0.1246], ["N", 0.3333, 1.0, 0.1246], ["N", 0.1667, 0.1667, 0.1246], ["N", 0.3333, 0.5, 0.1246], ["N", 0.5, 0.8333, 0.1246], ["N", 0.5, 0.3333, 0.1246], ["N", 0.6667, 0.6667, 0.1246], ["N", 0.8333, 1.0, 0.1246], ["N", 0.6667, 0.1667, 0.1246], ["N", 0.8333, 0.5, 0.1246], ["N", 0.0, 0.8333, 0.1246], ["N", 1.0, 0.3333, 0.1246], ["Ga", 0.1667, 0.6667, 0.1664], ["Ga", 0.3333, 1.0, 0.1664], ["Ga", 0.1667, 0.1667, 0.1664], ["Ga", 0.3333, 0.5, 0.1664], ["Ga", 0.5, 0.8333, 0.1664], ["Ga", 0.5, 0.3333, 0.1664], ["Ga", 0.6667, 0.6667, 0.1664], ["Ga", 0.8333, 1.0, 0.1664], ["Ga", 0.6667, 0.1667, 0.1664], ["Ga", 0.8333, 0.5, 0.1664], ["Ga", 0.0, 0.8333, 0.1664], ["Ga", 1.0, 0.3333, 0.1664], ["N", 0.0, 0.5, 0.18], ["N", 0.1667, 0.8333, 0.18], ["N", 0.0, 0.0, 0.18], ["N", 0.1667, 0.3333, 0.18], ["N", 0.3333, 0.6667, 0.18], ["N", 0.3333, 0.1667, 0.18], ["N", 0.5, 0.5, 0.18], ["N", 0.6667, 0.8333, 0.18], ["N", 0.5, 0.0, 0.18], ["N", 0.6667, 0.3333, 0.18], ["N", 0.8333, 0.6667, 0.18], ["N", 0.8333, 0.1667, 0.18], ["Ga", 0.0, 0.5, 0.2218], ["Ga", 0.1667, 0.8333, 0.2218], ["Ga", 0.0, 0.0, 0.2218], ["Ga", 0.1667, 0.3333, 0.2218], ["Ga", 0.3333, 0.6667, 0.2218], ["Ga", 0.3333, 0.1667, 0.2218], ["Ga", 0.5, 0.5, 0.2218], ["Ga", 0.6667, 0.8333, 0.2218], ["Ga", 0.5, 0.0, 0.2218], ["Ga", 0.6667, 0.3333, 0.2218], ["Ga", 0.8333, 0.6667, 0.2218], ["Ga", 0.8333, 0.1667, 0.2218], ["N", 0.1667, 0.6667, 0.2355], ["N", 0.3333, 1.0, 0.2355], ["N", 0.1667, 0.1667, 0.2355], ["N", 0.3333, 0.5, 0.2355], ["N", 0.5, 0.8333, 0.2355], ["N", 0.5, 0.3333, 0.2355], ["N", 0.6667, 0.6667, 0.2355], ["N", 0.8333, 1.0, 0.2355], ["N", 0.6667, 0.1667, 0.2355], ["N", 0.8333, 0.5, 0.2355], ["N", 0.0, 0.8333, 0.2355], ["N", 1.0, 0.3333, 0.2355], ["H", 0.3333, 1.0, 0.2573], ["H", 0.1667, 0.1667, 0.2573], ["H", 0.3333, 0.5, 0.2573], ["H", 0.5, 0.8333, 0.2573], ["H", 0.6667, 0.6667, 0.2573], ["H", 0.6667, 0.1667, 0.2573], ["H", 0.8333, 0.5, 0.2573], ["H", 0.0, 0.8333, 0.2573], ["H", 1.0, 0.3333, 0.2573], ["O", 0.1586, 0.9381, 0.7286], ["O", 0.0757, 0.4386, 0.8435], ["Mg", 0.5636, 0.7963, 0.8783], ["Mg", 0.714, 0.6647, 0.8895], ["N", 0.3108, 0.3064, 0.8432], ["O", 0.9877, 0.1495, 0.6824], ["Mg", 0.9077, 0.0171, 0.7149], ["O", 0.9834, 0.6367, 0.8674], ["N", 0.1345, 0.9629, 0.8432], ["O", 0.4981, 0.9959, 0.9595], ["O", 0.1753, 0.3474, 0.9595], ["O", 0.1081, 0.3046, 0.7932], ["Mg", 0.9617, 0.1377, 0.7706], ["Mg", 0.1776, 0.6795, 0.9445], ["O", 0.2216, 0.6644, 0.743], ["O", 0.6268, 0.4986, 0.8582], ["O", 0.156, 0.3497, 0.6369], ["O", 0.3507, 0.3469, 0.9083], ["Y", 0.0097, 0.5055, 0.7264], ["O", 0.8608, 0.8483, 0.6904], ["Mg", 0.5148, 0.8433, 0.9403], ["Y", 0.3647, 0.4378, 0.7749], ["O", 0.8549, 0.6803, 0.8076], ["O", 0.4525, 0.1251, 0.8475], ["Mg", 0.6759, 0.6796, 0.9439], ["O", 0.8289, 0.6723, 0.9642], ["Mg", 0.6839, 0.6542, 0.8261], ["O", 0.6741, 0.5213, 0.691], ["O", 0.4949, 0.5022, 0.638], ["O", 0.997, 0.0053, 0.9611], ["Y", 0.335, 0.9721, 0.8136], ["O", 0.9676, 0.4966, 0.776], ["Mg", 0.8354, 0.986, 0.6553], ["Mg", 0.3462, 0.6402, 0.7145], ["Y", 0.9832, 0.3383, 0.9394], ["Y", 0.1619, 0.6699, 0.6615], ["Y", 0.5192, 0.3402, 0.9327], ["O", 0.9834, 0.9755, 0.636], ["O", 0.9986, 0.991, 0.7825], ["Mg", 0.1843, 0.631, 0.7844], ["O", 0.6728, 0.35, 0.6408], ["O", 0.5057, 0.505, 0.96], ["Mg", 0.9612, 0.7826, 0.7189], ["O", 0.9807, 0.1327, 0.9085], ["O", 0.5509, 0.6611, 0.91], ["O", 0.6677, 0.829, 0.6389], ["Y", 0.4955, 0.3209, 0.8236], ["Mg", 0.0256, 0.7518, 0.8314], ["Y", 0.6103, 0.101, 0.8723], ["O", 0.8276, 0.1404, 0.6365], ["N", 0.0019, 0.5202, 0.9591], ["O", 0.0729, 0.1679, 0.7369], ["O", 0.2963, 0.7821, 0.9107], ["O", 0.9815, 0.4987, 0.6387], ["O", 0.136, 0.4625, 0.9046], ["O", 0.5039, 0.9756, 0.639], ["O", 0.8023, 0.1135, 0.7925], ["O", 0.3287, 0.5855, 0.7972], ["Mg", 0.6624, 0.1519, 0.9371], ["O", 0.3389, 0.1648, 0.9588], ["O", 0.7477, 0.8031, 0.8589], ["O", 0.8149, 0.6859, 0.7476], ["O", 0.3027, 0.3218, 0.682], ["Y", 0.3291, 0.9814, 0.9295], ["O", 0.7819, 0.2799, 0.8474], ["O", 0.8171, 0.1465, 0.9597], ["O", 0.5053, 0.6721, 0.6848], ["Y", 0.3416, 0.5229, 0.9292], ["Mg", 0.3345, 0.4987, 0.6594], ["Mg", 0.8249, 0.5098, 0.948], ["Y", 0.9733, 0.2739, 0.8749], ["O", 0.3451, 0.6786, 0.9604], ["O", 0.3328, 0.6552, 0.6382], ["Mg", 0.1571, 0.3004, 0.7069], ["Y", 0.7968, 0.4534, 0.8756], ["Y", 0.9231, 0.3311, 0.8077], ["O", 0.5702, 0.9256, 0.8449], ["O", 0.1557, 0.8376, 0.9595], ["N", 0.3337, 0.1638, 0.7845], ["N", 0.1751, 0.8598, 0.6433], ["O", 0.3522, 0.8201, 0.6903], ["O", 0.9425, 0.0997, 0.847], ["O", 0.5136, 0.1608, 0.9089], ["O", 0.6691, 0.838, 0.9609], ["O", 0.8254, 0.6627, 0.6395], ["O", 0.668, 0.3498, 0.7549], ["Mg", 0.7584, 0.9679, 0.8284], ["O", 0.8506, 0.8225, 0.9154], ["Mg", 0.2513, 0.4568, 0.8307], ["Y", 0.1653, 0.1701, 0.9339], ["O", 0.5646, 0.4992, 0.7958], ["Mg", 0.7839, 0.5353, 0.7757], ["Mg", 0.6824, 0.3661, 0.7137], ["O", 0.3524, 0.1689, 0.6385], ["Mg", 0.2181, 0.808, 0.7202], ["N", 0.024, 0.6691, 0.6971], ["Mg", 0.4681, 0.7397, 0.8215], ["Mg", 0.8313, 0.8116, 0.78], ["Mg", 0.1579, 0.0629, 0.7562], ["Mg", 0.9815, 0.834, 0.9454], ["O", 0.6359, 0.9698, 0.9083], ["Y", 0.9475, 0.3127, 0.6629], ["O", 0.1811, 0.0236, 0.9048], ["O", 0.434, 0.5539, 0.7375], ["Mg", 0.4957, 0.8087, 0.658], ["O", 0.6748, 0.3239, 0.9609], ["Y", 0.4795, 0.1499, 0.752], ["Y", 0.1598, 0.1682, 0.6512], ["O", 0.8413, 0.3676, 0.6957], ["Y", 0.1984, 0.6412, 0.8709], ["Y", 0.5038, 0.3455, 0.6669], ["Y", 0.9684, 0.9511, 0.8769], ["Mg", 0.983, 0.8205, 0.6583], ["Mg", 0.822, 0.9874, 0.9356], ["O", 0.7436, 0.9145, 0.7405], ["Y", 0.1297, 0.1303, 0.818], ["Mg", 0.6459, 0.9504, 0.7729], ["O", 0.2027, 0.749, 0.8184], ["N", 0.3878, 0.6227, 0.8587], ["Mg", 0.6594, 0.6631, 0.6574], ["O", 0.8174, 0.2909, 0.905], ["O", 0.4816, 0.9846, 0.7764], ["O", 0.1589, 0.4757, 0.6949], ["O", 0.72, 0.5152, 0.9142], ["Y", 0.3795, 0.0112, 0.6668], ["Mg", 0.2903, 0.1194, 0.8688], ["Y", 0.6475, 0.6862, 0.7214], ["Mg", 0.4282, 0.466, 0.8717], ["O", 0.6611, 0.8089, 0.8009], ["O", 0.4977, 0.1933, 0.7019], ["Mg", 0.829, 0.5126, 0.6638]]}, "definitions": "The barrier for holes is the channel's valence edge less the insulator's, and that for electrons is the insulator's conduction edge less the channel's. By our own rule, the glass's valence edge passes over one filled level for every 20 anions, which in oxides usually puts it 0.2 to 0.7 eV under the highest, and with nitrogen can put it further. Its conduction edge passes over up to as many empty levels that are spread over fewer than ten atoms.", "run_times": ["r²SCAN and HSE06 on the channel's crystal (4 atoms): 11 s on 16 vCPUs (Intel Xeon).", "melt, quench and vibrations of the glass with PET-MAD, 6 runs (118 atoms): 2,287 to 2,419 s each on 4 vCPUs (AMD EPYC).", "r²SCAN relaxation of the glass in the DFT code, 6 runs (118 atoms): 241 to 611 s each on 16 vCPUs (Intel Xeon).", "levels of the glass in the DFT code, once with HSE06 and twice with dielectric-dependent PBE0, 6 runs (118 atoms): 428 to 730 s each on 16 vCPUs (Intel Xeon).", "melt and quench of the insulator on the channel with PET-MAD, 10 runs (299 atoms): 1,150 to 1,683 s each on 16 vCPUs (AMD EPYC).", "r²SCAN relaxation of the stack in the DFT code, 10 runs (389 atoms): 443 to 1,243 s each on 16 vCPUs (Intel Xeon)."]}